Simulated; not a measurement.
{"formula": "Zr4In2CO", "space_group": "P-3m1", "property": "orbital make-up of the electronic states", "method": {"name": "r²SCAN, with Löwdin's projections of the states", "program": "our DFT code", "known_error": "In our tests on 61 crystals, our DFT code and VASP agreed within 0.05 eV on a centre and 1 point on a share nine times in ten, but another choice of orbitals often changes a share by 10 to 60% of itself, and typically moves a centre by 0.1 eV, or by 0.3 for an early metal's d and 0.7 for a metal's p."}, "notes": ["Our DFT code projects the states on free atoms' orbitals, made orthogonal by Löwdin's method, and our own script averages over energy, so counts and shares are approximate.", "A shell's centre is the mean energy of the middle 80% of its filled states, over all its element's atoms, and its marks are the means around their 10% and 90% points. Its count includes its share of the bonds, so a formally empty shell has one too.", "What a shell has below the lowest energy that is counted, as in the 2s bands of N, O and F, is left out, so its count can be short.", "Energies are from the Fermi level, and states are counted down to −12 eV, or −17 for In 5s. A shell may have gaps between its marks, so its centre is a mean and needn't be a level. Weight in a distant band can pull a mark far out, and the centre too.", "Densities of states are of both spins, and are converged to about 5%, except beside narrow peaks and in dips. Those at the Fermi level are averaged over about 0.1 eV, so beside a steep edge they take in its tail.", "The rest of the states lies in shells that aren't named, such as most elements' outer s, or in no orbital, as between the atoms. Most metals' empty p shells aren't projected on, so their neighbours' counts and shares take in part of that weight.", "These states are calculated without spin–orbit coupling, which would split In 5p."], "values": {"filled_shells": {"Zr 4d": {"electrons_per_atom": 2.9, "centre_eV": -2.48, "lower_mark_eV": -7.3, "upper_mark_eV": -0.5}, "In 5s": {"electrons_per_atom": 1.2, "centre_eV": -5.55, "lower_mark_eV": -8.1, "upper_mark_eV": -2.4}, "In 5p": {"electrons_per_atom": 2.2, "centre_eV": -2.62, "lower_mark_eV": -6.5, "upper_mark_eV": -1.0}, "C 2p": {"electrons_per_atom": 3.2, "centre_eV": -3.34, "lower_mark_eV": -4.5, "upper_mark_eV": -2.3}, "O 2p": {"electrons_per_atom": 4.8, "centre_eV": -7.52, "lower_mark_eV": -8.1, "upper_mark_eV": -6.4}}, "states_at_the_fermi_level_per_eV_per_atom": 0.49, "mean_states_per_eV_per_atom_in_ranges_from_the_fermi_level": {"−1.5 to 0 eV": 0.51, "−0.3 to 0 eV": 0.4, "0 to 0.3 eV": 0.52, "0 to 1.5 eV": 0.54}, "shares_at_the_fermi_level_percent": {"Zr 4d": 75, "In 5p": 11, "O 2p": 6, "In 5s": 1, "C 2p": 1, "the rest": 6}, "states_at_the_fermi_level_per_eV_per_atom_of_its_element": {"Zr 4d": 0.74, "In 5s": 0.025, "In 5p": 0.21, "C 2p": 0.045, "O 2p": 0.23}}, "structure": {"cell": {"a": 3.325, "c": 14.933}, "sites": [["Zr", "2d", "1/3", "2/3", 0.0838], ["Zr", "2d", "1/3", "2/3", 0.4144], ["In", "2d", "1/3", "2/3", 0.7482], ["C", "1a", 0, 0, 0], ["O", "1b", 0, 0, 0.5]], "relaxed_in": "r²SCAN", "starting_structure": "a calculated one from the Open Quantum Materials Database"}, "ground_state": {"method": "r²SCAN", "program": "our DFT code", "energy_above_hull_meV_per_atom": 100, "magnetic_order": "none"}, "notes_on_the_results": {"notes": ["Within 1.5 eV of the Fermi level the density of states, per eV and atom and averaged over about 0.1 eV, is highest (0.99) at −1.45 eV. It stays above half of that from −1.73 to −1.12 eV, which reaches beyond those 1.5 eV. Within 1.5 eV of the Fermi level it is lowest (0.33) at −0.60 eV."]}, "run_times": {"this_property": ["Our DFT code, r²SCAN single point with density of states (8 atoms, 432 k-points, 2,645-point k-mesh for the density of states): 18 s on 16 vCPUs (AMD EPYC)."]}}